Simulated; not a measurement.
{"formula": "Y2Si2O7", "space_group": "C2/m", "property": "point defect", "of": {"defect": "Al on Si's site"}, "method": {"name": "r²SCAN supercell at one k-point, searched from several starting structures in PBEsol, corrected for its size, and set against HSE06's band edges", "program": "VASP 6.6.1, with our DFT code for the band edges and the permittivity, and pydefect 0.10.1 for the correction", "known_error": "Twenty-four acceptors' levels were 0.26 eV from measured ones on average, and mostly too deep; formation energies were 0.5 eV off for Schottky and Frenkel pairs, nearly all in halides, and a like calculation of neutral oxygen vacancies was 0.8 eV off."}, "notes": ["Charges from +3 to −1 were calculated, in a supercell of 66 atoms whose images lie 9.5 Å apart. There, at one mean-value k-point, away from Γ, VASP relaxed 15 defect structures with PBEsol, and then, with r²SCAN, the best at each charge that the defect held. A relaxation stops, often at its first step in the second functional, once it is predicted to gain under 4 meV more in the first or 8 meV in the second, and that gain is counted. One that runs out of steps may have up to 50 meV left. The size correction (after Kumagai and Oba) uses a static permittivity of 8.1 to 9.4 by axis.", "The remaining notes are on the crystal's structure and ground state.", "The gap in r²SCAN is typically 20 to 30% too narrow, by our tests."], "caution": "Some of these results are doubtful; see the notes after them.", "structure": {"cell": {"a": 6.884, "b": 8.992, "c": 4.732, "beta": 101.8}, "sites": [["Y", "4g", 0, 0.3065, 0], ["Si", "4i", 0.2179, 0, 0.4128], ["O", "2c", 0, 0, 0.5], ["O", "4i", 0.3798, 0, 0.7144], ["O", "8j", 0.2357, 0.1489, 0.2224]], "relaxed_in": "r²SCAN", "starting_structure": "a measured one from the Crystallography Open Database"}, "values": {"host_band_gap_eV": 6.59, "stable_charges": [0, -1], "transition_levels": [{"charges": "0/-1", "above_valence_band_eV": 1.29, "below_conduction_band_eV": 5.31}], "formation_energy_with_fermi_level_at_valence_band_top_eV": {"+2": 2.86, "+1": 2.35, "0": 2.23, "-1": 3.52}, "formation_energy_with_fermi_level_in_mid_gap_eV": 0.22, "growth_for_these_energies": {"favours_the_defect": "most", "chemical_potentials_from_elements_at_0_K_eV": {"Al": -6.68, "Si": -7.11}, "in_equilibrium_with": ["O₂ gas at 1000 K and 1 bar", "solid Y₂SiO₅ from the Materials Project", "solid Y₃Al₅O₁₂ from the Materials Project"]}, "unpaired_electrons": {"0": 1, "-1": 0}, "capture_of_a_carrier": {"charge_before": 0, "captures": "electron", "zero_phonon_line_eV": 5.31, "relaxation_energy_eV": 1.2, "mean_phonon_energy_meV": 62, "huang_rhys_factor": 19.4, "classical_barrier_to_nonradiative_capture_eV": 3.54, "emission_peak_if_radiative_eV": 4.11, "emission_width_at_300_K_eV": 0.7}}, "ground_state": {"method": "r²SCAN", "program": "our DFT code", "energy_above_hull_meV_per_atom": 0, "magnetic_order": "none"}, "notes_on_the_results": {"notes": ["Aligned by the mean electrostatic potential, HSE06's valence-band top lies 0.82 eV below r²SCAN's, and its conduction-band bottom 0.33 eV above r²SCAN's, whose gap is 5.44 eV with the supercell's settings. Unless it is said below, a deep level stays put while those edges move, so its depth changes by that edge's shift.", "No positive state was found to be stable in the gap (though the crossing (+1/0) lies only 0.12 eV inside the valence band).", "At a charge of −1, it has 4 O at 1.74 Å, where Si had 4 O at 1.63 Å. At a charge of 0, with one unpaired electron and 62% of the atoms' spin on one O, it has 4 O at 1.72 to 1.78 Å, where Si had 4 O at 1.63 Å.", "At a charge of +1 it or the atoms near it can rearrange, but the best such structure that was found misses being stable by 0.12 eV where it comes nearest: it has 5 O at 1.71 to 1.99 Å, where Si had 4 O at 1.63 Å, and lies 0.6 Å off the site, and one O atom has moved 0.8 Å off its site.", "At a charge of 0 the defect can capture an electron from the conduction-band bottom, which frees 5.31 eV. The atoms then move, by 2.2 amu^½ Å in mass-weighted distance, and give 1.20 eV to phonons, so the emission peaks at 4.11 eV. Of that relaxation, 0.42 eV is the correction for the cell's size, mostly for the ions' polarisation beyond it. The motion and its forces are only those within the cell. By the forces that set off that motion, the phonons' mean energy is 62 meV, and so the Huang–Rhys factor is 19. That makes the band 0.64 eV wide at half its height in the cold, and 0.70 eV at 300 K. The two states' parabolas cross 3.5 eV up, which is the classical barrier to capture without light. Any error in HSE06's gap passes into these energies. Stiff modes rule the phonons' mean energy, so the Huang–Rhys factor is a lower bound. In our tests in GaN, this method's emission peaks were 0.15 to 0.9 eV too low.", "With the Fermi level at the valence-band top, the formation energy is 4.96 eV at a charge of +3. By these runs that charge is never stable, and in a larger cell the defect may not keep it.", "O₂ is taken as no richer than at 1000 K and 1 bar, and all else is at 0 K. With the Fermi level less than 3.08 eV below the conduction-band bottom its energy is below zero, so it would form until it had pushed the Fermi level back.", "At a charge of +2, where it isn't stable, the last carriers may be the band's own, which only so small a cell holds near the defect. Only the nearest neighbours are listed, so longer bonds may be left out. HSE06 often makes so wide a gap too narrow, by a few tenths of an eV or, in the widest, by over 2 eV, so levels may lie further from one edge or both than is given, and one just inside the true gap may be missed. The edges' error also passes into the formation energies of charged states, and of those with a shallow or localised carrier."]}, "run_times": {"this_property": ["Our DFT code, r²SCAN single point (11 atoms, 75 k-points): 4 s on 4 vCPUs (AMD EPYC).", "Our DFT code, HSE06 single point with band energies (11 atoms, 36 k-points, bands at 2 k-points): 18 s on 16 vCPUs (AMD EPYC).", "Our DFT code, r²SCAN single point with band energies (11 atoms, 150 k-points, bands at 4 k-points): 4 s on 4 vCPUs (AMD EPYC).", "Our DFT code, r²SCAN DFPT Γ-point phonons, permittivity and Born charges with their ground state (11 atoms, 75 k-points, 75-point k-mesh for the density and further k-points of its own for the field's response): 20 s on 16 vCPUs (AMD EPYC).", "pydefect, finite-size charge corrections, 18 runs: 2 to 3 s each on 4 vCPUs, summing to 46 s.", "Its runs, timed or not, include those on the perfect crystal, and any on an element, but not those behind its hull of competing phases."]}}